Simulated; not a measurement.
{"formula": "La4Au2O9", "space_group": "Pbcn", "property": "spin–orbit splittings at the band edges", "method": {"name": "r²SCAN with spin–orbit coupling", "program": "dft", "known_error": "In our tests on 11 semiconductors with no atom heavier than tellurium, r²SCAN's split-off energies were typically 5% under the measured ones (in Carrier and Wei, arXiv:cond-mat/0403409), while its gaps are usually too narrow, and its spin splittings have had only one test against measurement (Sakano et al., arXiv:1205.3005)."}, "notes": ["The bands, and so the gap, were made self-consistent with spin–orbit coupling, with no atom moved.", "The crystal has an inversion, which with time reversal keeps every level twofold, so no band's spins are split.", "Coordinates of k are in the reciprocal axes of the conventional cell.", "The remaining notes are on the crystal's structure and ground state.", "In our tests on compounds of Rh, Ir, Pd, Pt or Au with oxygen or a halogen, the gap in r²SCAN was typically 30 to 50% narrower than HSE06's, which may itself be too wide."], "values": {"r²SCAN_gap_without_the_coupling_eV": 2.43, "r²SCAN_gap_with_the_coupling_eV": 2.42, "valence_top_at": "near k = (0, 0.24, 0)", "conduction_bottom_at": "Γ", "valence_spin_splitting_meV": 0, "valence_spin_splitting_coefficient_α_eV_Å": 0, "conduction_spin_splitting_meV": 0, "conduction_spin_splitting_coefficient_α_eV_Å": 0}, "structure": {"cell": {"a": 12.121, "b": 6.342, "c": 12.123}, "sites": [["La", "8d", 0.0111, 0.243, 0.089], ["La", "8d", 0.1598, 0.1989, 0.7641], ["Au", "8d", 0.229, 0.4217, 0.511], ["O", "4c", 0, 0.0228, 0.25], ["O", "8d", 0.0799, 0.391, 0.5859], ["O", "8d", 0.1181, 0.0554, 0.9475], ["O", "8d", 0.1643, 0.4436, 0.356], ["O", "8d", 0.1991, 0.1189, 0.1566]], "relaxed_in": "r²SCAN", "starting_structure": "a measured one from the Crystallography Open Database"}, "ground_state": {"method": "r²SCAN", "program": "dft", "energy_above_hull_meV_per_atom": 7, "magnetic_order": "none"}, "notes_on_the_results": {"notes": ["Without the coupling, neither edge is a threefold level that lies clear of the other bands, so no split-off energy is given."]}, "run_times": {"this_property": ["r²SCAN+SOC single point with band energies (60 atoms, 12 k-points, with a search for the band edges over many further k-points): 2.3 min on 16 vCPUs (AMD EPYC)."]}}